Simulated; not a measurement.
{"molecule": "thiophene", "what": "The cross section and rate for the ionisation of thiophene by electrons, with its polarisability, in the gas", "formula": "C4H4S", "smiles": "c1ccsc1", "about": "Each species is calculated as one molecule in vacuum, in its lowest form found. Molecules are chosen to fill series, and some have never been made.", "series": ["The ions of aromatic heterocycles, in the gas"], "method": {"structure": "The lowest form found of the neutral, a singlet, from starts that the learned potential OrbMol-v2 proposed. It was relaxed in ωB97X-D3(BJ), in PySCF.", "cross_section": "The binary-encounter-Bethe (BEB) model of Kim and Rudd (Phys. Rev. A 50, 3954), a formula with no fitted constant, on the binding and kinetic energies of Hartree–Fock orbitals from PySCF 2.15.1. Those are in def2-TZVP. The level with the largest share (100%) of the orbital that ωB97X-D3(BJ)'s ion lacks is moved to ωB97M-V's vertical ionisation energy, as is any that lies above that, and the others keep Hartree–Fock's energies, which are often too deep. The rates depend strongly on those levels, so they're rougher than the peak. It's the total over all the ions that a collision gives, but leaves out excitation followed by autoionisation. Orbitals of like energies are listed together. Atoms beyond Ne have that basis uncontracted, and SBKJC core potentials, after Huo and Kim (Chem. Phys. Lett. 319, 576). Ionisation from those cores is left out.", "on_G₀W₀'s_levels": "The same sum, on ωB97X-D3(BJ)'s orbitals in that basis, with their binding energies from PySCF's G₀W₀ (density-fitted, by analytic continuation), and with no level moved. Each estimates a band of the photoelectron spectrum, without spin–orbit coupling, though beyond about 20 eV a real band often breaks up into satellites. Levels that DFT puts deeper than 40 eV only keep DFT's energies, and are marked so. A level's make-up is Löwdin's, in the free atoms' orbitals.", "dipole_and_polarisability": "ωB97M-V without its VV10 term, in PySCF, with all electrons in x2c-TZVPPall and diffuse functions. The polarisability is the electronic part alone, from the dipole in small static fields."}, "checks_against_measurements": ["On 13 measured peak cross sections of main-group molecules (etchants, CO2 and halides of Si, Ga, Ge and Sn), BEB on Hartree–Fock's levels is off by a mean of 1.54 Å² (20.6%), and it misses the limits that were set beforehand (20% in values, 50% in their differences, and 85% of those with the right sign). Its mean signed error is -9.8%, and its largest is 3.71 Å². Its differences between related molecules are 38% off, and 10 of the 11 that are clearly not zero have the right sign. On those 13, BEB on G₀W₀'s levels is off by 22.7%, and misses the limits too. On 7 more (alcohols, oxides of nitrogen and C2H2), which are too few to judge, the two are off by 12.5% and 20.6%, or 16.1% and 19.5% with a rough value for SiMe4.", "The rates, and the cross sections away from the peak, aren't checked.", "On 240 measured photoelectron bands up to 20 eV, of 50 small closed-shell molecules with no metal (matched in order), G₀W₀ is off by a mean of 0.24 eV (1.6%) and at most 1.0 eV, which passes the limit of 3% that was set beforehand. On 58 measured first bands of closed shells, many with heavy atoms, G₀W₀ is off by a mean of 0.15 eV (1.3%) and at most 0.5 eV, which passes the limit of 3% that was set beforehand. Radicals' aren't checked.", "On 16 measured polarisabilities (of hydrides, halides, three metallocenes and OsO4), ωB97M-V is off by a mean of 0.31 Å³ (3.6%), which passes the limit of 6% that was set beforehand, as do its trends. It had no case like this one, so this counts as unchecked."], "vertical_ionisation_energy_eV": {"ωB97M-V": 8.97, "PBE0-D3(BJ)": 8.93, "r²SCAN-D4": 8.87, "B2GP-PLYP-D3(BJ)": 9.02, "CCSD(T)": 9.12}, "Hartree–Fock_orbitals_[binding_eV,kinetic_eV,electrons]": [[8.9, 29.1, 2, "moved to the ionisation energy"], [9.4, 23.6, 2], [12.9, 27.6, 2], [14.3, 21.3, 2], [14.4, 31.1, 2], [14.9, 36.6, 2], [15.7, 34.5, 2], [19.0, 26.2, 2], [20.6, 33.3, 4], [26.8, 29.4, 2], [26.8, 41.8, 2], [31.9, 31.5, 2], [306.0, 435.9, 8]], "BEB_cross_section_Å²": {"10 eV": 0.304, "12 eV": 1.05, "15 eV": 2.25, "20 eV": 4.74, "30 eV": 8.39, "50 eV": 11.3, "70 eV": 11.9, "100 eV": 11.4, "200 eV": 8.92, "500 eV": 5.16, "1000 eV": 3.11}, "its_peak": {"eV": 70, "Å²": 11.9}, "BEB_rate_coefficient_for_Maxwellian_electrons_m³_per_s": {"kT = 2 eV": {"value": 4.9e-16, "with_the_methods'_highest_and_lowest_ionisation_energies": [4.7e-16, 5.1e-16]}, "kT = 3 eV": {"value": 3.3e-15, "with_the_methods'_highest_and_lowest_ionisation_energies": [3.2e-15, 3.4e-15]}, "kT = 5 eV": {"value": 1.9e-14, "with_the_methods'_highest_and_lowest_ionisation_energies": [1.8e-14, 1.9e-14]}, "kT = 10 eV": {"value": 8.8e-14, "with_the_methods'_highest_and_lowest_ionisation_energies": [8.7e-14, 8.8e-14]}}, "on_G₀W₀'s_levels": {"G₀W₀_levels_[binding_eV,kinetic_eV,electrons,make-up]": [[9.0, 31.1, 2, "98% C 2p"], [9.4, 24.8, 2, "55% S 3p, 44% C 2p"], [12.2, 28.6, 2, "59% S 3p, 24% C 2p"], [13.2, 22.4, 2, "70% C 2p, 26% S 3p"], [13.5, 31.9, 2, "51% C 2p, 24% S 3p"], [13.7, 37.2, 2, "76% C 2p"], [14.4, 35.0, 2, "69% C 2p, 25% H 1s"], [17.3, 26.3, 2, "55% C 2p, 24% H 1s"], [18.5, 34.2, 4, "43% C 2p, 22% C 2s"], [23.0, 30.9, 2, "32% C 2s, 31% C 2p"], [23.1, 42.4, 2, "59% C 2s"], [27.0, 30.3, 2, "50% C 2s, 20% S 3s"], [279.9, 435.4, 8, "99% C 1s", "DFT's"]], "BEB_cross_section_Å²": {"10 eV": 0.28, "12 eV": 0.999, "15 eV": 2.52, "20 eV": 5.37, "30 eV": 9.48, "50 eV": 12.6, "70 eV": 13.1, "100 eV": 12.6, "200 eV": 9.74, "500 eV": 5.61, "1000 eV": 3.37}, "its_peak": {"eV": 69, "Å²": 13.1}, "BEB_rate_coefficient_for_Maxwellian_electrons_m³_per_s": {"kT = 2 eV": 5e-16, "kT = 3 eV": 3.5e-15, "kT = 5 eV": 2e-14, "kT = 10 eV": 9.8e-14}, "agreement": "Its first level, at 9.04 eV, is 1% above ωB97M-V's vertical ionisation energy. Its peak is 11% above that on Hartree–Fock's levels, and its rate at kT = 3 eV is 7% above theirs."}, "in_ωB97M-V": {"dipole_moment_D": 0.45, "mean_polarisability_Å³": 9.48}, "atoms_in_ωB97X-D3(BJ)_Å": "C 0.000 0.000 0.000; C -1.371 0.358 -0.162; C -1.613 1.653 0.187; S -0.189 2.439 0.710; C 0.754 1.035 0.466; H 0.402 -0.980 -0.221; H -2.137 -0.317 -0.520; H -2.553 2.183 0.165; H 1.812 1.043 0.680", "run_times": ["ωB97X-D3(BJ) relaxations of a neutral species, with its vibrations, and its single points in four functionals and with spin–orbit coupling, and its ions at that structure, its Hartree–Fock orbitals and its dipole in small fields, in PySCF (9 atoms): 372 s on 4 vCPUs (AMD EPYC).", "ωB97X-D3(BJ) single points of a neutral and its cation, with the neutral's Hartree–Fock orbitals and G0W0 levels, in PySCF (9 atoms): 56 s on 4 vCPUs (AMD EPYC)."]}